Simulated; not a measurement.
{"formula": "Mg2Pb", "space_group": "Fm-3m", "property": "infrared spectrum", "method": {"name": "r²SCAN, from the harmonic vibrations at Γ and the Born charges", "program": "dft", "known_error": "In our tests of r²SCAN on 200 measured infrared and Raman lines of 41 crystals, half of the frequencies were within 1.6% and nine in ten within 7%, soft ones worst, but no intensity was compared with a measurement."}, "notes": ["By symmetry, the optical modes are T2g, seen in Raman spectra alone; and T1u, seen in infrared spectra alone.", "The lines are at their harmonic, transverse frequencies. Stability away from Γ wasn't calculated. Intensities are areas, averaged over directions and for a mole of the formula as it's written. A relative one has the largest as 100, and is null where symmetry forbids the line. Only the main shares of the kinetic energy are given.", "The remaining notes are on the crystal's structure and ground state.", "Without spin–orbit coupling, the gap in r²SCAN of a compound of Pb, Bi or Po can be far wider than the real one, as it is in PbTe and Bi₂Te₃.", "With spin–orbit coupling a gap in r²SCAN is usually too narrow, so it needn't be nearer the real one than the gap without."], "caution": "Some of these results are doubtful; see the notes after them.", "structure": {"cell": {"a": 6.83}, "sites": [["Mg", "8c", 0.25, 0.25, 0.25], ["Pb", "4a", 0, 0, 0]], "relaxed_in": "r²SCAN", "starting_structure": "a measured one from the Crystallography Open Database"}, "values": {"infrared_active_lines": 1, "strongest_line_cm-1": null}, "ground_state": {"method": "r²SCAN", "program": "dft", "energy_above_hull_meV_per_atom": 0, "magnetic_order": "none"}, "notes_on_the_results": {"notes": ["In r²SCAN the gap is only 0.26 eV, under the 0.3 eV that we ask of an infrared spectrum. So the spectrum's numbers are only as calculated, and none but the number of lines counts as a value.", "The Born charges, as means over directions and each element's atoms, are 1.83 for Mg and −3.66 for Pb. A flat surface's strongest phonon polariton, at which the permittivity is −1, lies at 204 cm⁻¹.", "Spin–orbit coupling closes the gap in r²SCAN, so these values, which leave it out, may be far off.", "The remaining notes are on the crystal's structure and ground state.", "Spin–orbit coupling takes the ground state's density of states at the Fermi level from 0.00 to 0.05 per eV per atom."]}, "run_times": {"this_property": ["r²SCAN DFPT Γ-point phonons, permittivity and Born charges with their ground state (3 atoms, 8×8×8 k-mesh, further k-points of its own for the field's response): 19 s on 4 vCPUs (AMD EPYC)."]}}